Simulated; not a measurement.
{"formula": "HfCoRhIn", "space_group": "F-43m", "property": "magnetocrystalline anisotropy and orbital moments", "method": {"name": "r²SCAN with spin–orbit coupling, in the projected form, by second variation, summed by tetrahedra", "program": "dft", "known_error": "On 20 ferromagnetic metals in our tests, given their measured structures and orders, it had the measured easy direction for 16 and the anisotropy constant within a factor of two for 10, but another order can reverse its sign. r²SCAN has no unique form for spins that can tilt. On 60 random magnets with small cells, in the DFT code but with smearing, older PAW data and coarser k-meshes, the spin–orbit part in its multicollinear form, which we trust less, differed from the projected form's by a median of 21%, and had the other sign for 6. In the projected form, second variation came within 10% of self-consistent runs for 56 of the 58 of those that had both."}, "notes": ["With so heavy an element, second variation can be a third off a self-consistent result.", "The anisotropy is for 0 K, and includes the dipolar energy. We haven't tested the orbital moments against measurements.", "The remaining notes are on the crystal's structure and ground state.", "r²SCAN can give a metal moments that are too large, or that the real one lacks, and can choose the wrong order."], "structure": {"cell": {"a": 6.36}, "sites": [["Hf", "4a", 0, 0, 0], ["Co", "4c", 0.25, 0.25, 0.25], ["Rh", "4d", 0.75, 0.75, 0.75], ["In", "4b", 0.5, 0.5, 0.5]], "relaxed_in": "r²SCAN", "starting_structure": "a calculated one from the Alexandria database"}, "values": {"anisotropy_constant_MJ_per_m3": -0.26, "anisotropy_energy_meV_per_magnetic_atom": -0.11, "easy_plane_at_right_angles_to": "c", "direction_is_clear_of_the_k_point_error": true, "orbital_moments_μB": {"spins along c": {"Co": 0.068, "Rh": 0.022}, "spins along a": {"Co": 0.066, "Rh": 0.007}}}, "ground_state": {"method": "r²SCAN", "program": "dft", "energy_above_hull_meV_per_atom": 0, "magnetic_order": "antiferromagnetic"}, "notes_on_the_results": {"notes": ["In the calculated order, spins are opposed in 2/3 of the Co–Co pairs at 4.50 Å and in none at 6.36 Å. The real crystal's pattern can be another.", "Spin–orbit coupling is added to the collinear state by second variation. In r²SCAN the spin moments within atomic spheres are Co ±1.53, Rh ±0.14 μB.", "The spins lie in the plane at right angles to c. Along c they cost 0.105 meV per magnetic atom more, so K = −0.262 MJ/m³, to within about 0.035 from the k-points and how they are summed. The order has less symmetry than the crystal, and this is for the domain whose spins are reversed by the shortest step along [011] and kept by that along [110].", "In meV per magnetic atom, the energy along a less that along c is made of −0.097 from spin–orbit coupling in second variation with smearing, −0.001 from removing the smearing and −0.007 from the dipolar fields between the atoms (without a sample's shape). Half the change in each element's spin–orbit energy is Hf +0.067, Co −0.046, Rh −0.152, In +0.052. That splits what two elements cause together equally between them, and would add up to the first part if second order were exact.", "Orbital moments are means over a site's atoms, projected on orthogonalised (Löwdin) atomic orbitals, in second variation, and positive where parallel to the atom's spin.", "The dipolar part is summed over the spin density of the run without spin–orbit coupling. It leaves out each atom's field on itself, taking an atom to be all the points that lie nearest to it.", "In its projected form, r²SCAN sees the spin density only along the direction that is being tested, so a tilt of the spins away from that direction has no exchange field.", "The finest k-mesh has 3,456 points. The directions' energies are summed on it by tetrahedra, which have no smearing but converge more slowly with the k-mesh. The density, the spin and orbital moments and the elements' shares have a Gaussian smearing of 0.1 eV. The PAW data and the cutoff, of 561 eV, are the defaults of the DFT code."]}, "run_times": {"this_property": ["r²SCAN single point (8 atoms, 432 k-points, spin-polarised): 1.7 min on 4 vCPUs (Intel Xeon).", "NumPy and SciPy, dipolar sum over the spin density: 9 s on 4 vCPUs (Intel Xeon).", "r²SCAN single point with force-theorem magnetic anisotropy, continued from the converged state (8 atoms, 432 k-points, 3,456-point k-mesh for the non-self-consistent bands, spin-polarised): 22 min on 4 vCPUs (Intel Xeon).", "Together these used 97 vCPU-minutes."]}}